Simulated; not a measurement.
{"material": "monolayer MoS₂ on graphite", "family": "contacts to monolayer semiconductors", "design": {"channel": "MoS2", "contact": "graphite", "face": null}, "system": "monolayer MoS₂ on graphite", "channel": "MoS₂", "contact": "graphite", "contact_structure": "Bernal", "contact_face": "(0001)", "method": "One unstrained sheet on a slab of the contact, relaxed in r²SCAN+rVV10 by our DFT code, with 0.1 eV of Gaussian smearing, from a structure that the learned potential PET-MAD had chosen and relaxed. The free sheet's HSE06 band edges, with spin–orbit shifts from r²SCAN in VASP, are placed by the electrostatic potential at the sheet's innermost atoms. The values are the cells' weighted mean.", "check_against_measurements": {"summary": "Against published spectra of 18 monolayers on clean conductors (such as those of Bruix et al.), hole barriers were 0.20 eV off (root mean square, and 0.64 at worst), and the change from one channel to another 0.13 eV off, while three monolayer transistors' electron barriers (Xing et al. and Liu et al.) were 0.16 to 0.63 eV under the calculated ones. The change from one contact to another is much less sure: in those spectra it was 0.23 eV off, no better than predicting no change (0.20), and in devices, mostly of thicker flakes that were calculated as one sheet, it was 0.34 eV off against 0.42, a gain that rests on one laboratory's series, with only 5 of 14 large calculated changes measured at half their size or more. One more measured contact gave no result, as its relaxation didn't settle. A later comparison, with one spectrum each of MoSSe, WSSe, PtTe₂, phosphorene, arsenene and PbI₂ (such as that of Sakano et al.), was worse: their hole barriers were 0.38 eV off (0.73 for phosphorene), and a change of channel 0.41 eV, against 0.73 for predicting none. Beyond those, only the dichalcogenides of Mo and W, PtSe₂, InSe and GaSe were compared. The other properties, the metallic compounds and most of the other contacts weren't.", "properties": {"electron barrier": {"bar": "missed, with an error of 0.23 eV in a change of contact in spectra, against 0.20 for predicting no change, though it met the bar in devices and, over all the spectra, for a change of channel", "least_change_taken_as_resolved": "0.45 eV"}, "hole barrier": {"bar": "missed, with an error of 0.23 eV in a change of contact in spectra, against 0.20 for predicting no change, though it met the bar in devices and, over all the spectra, for a change of channel", "least_change_taken_as_resolved": "0.45 eV"}}, "failed": {"a barrier's change between two contacts, against spectra": "an error in a change of 0.23 eV, against a bar of 0.40 and 0.20 for predicting no change, though it beat that against devices"}}, "limits": "This is an ideal, clean and static contact to an undoped sheet, unlike a metal that is evaporated straight onto one. The free sheet's edges are moved rigidly, which leaves out the contact's screening of the gap and the mixing of their states. Barriers read from transistors can be far lower. Only Fe, Co and Ni have spin, and no charge density wave is looked for. The sheet can shift one thin slab's work function by up to about 0.3 eV.", "definitions": "The electron barrier is the sheet's conduction edge less the Fermi level, and the hole barrier the Fermi level less its valence edge. The spacing is between the two facing planes of atoms. The work of separation parts the two without letting either relax.", "free_sheet": {"lattice_A": [3.172, 3.172], "ionisation_energy_eV": 6.305, "electron_affinity_eV": 4.228}, "values": {"electron_barrier_eV": 0.356, "hole_barrier_eV": 1.721, "work_function_of_slab_underside_eV": 4.316, "vacuum_level_change_on_adding_sheet_eV": 0.271, "rigid_work_of_separation_J_per_m2": 0.337, "spacing_between_outer_planes_A": 3.392}, "cells": [{"contact_thickness": "3 layers", "contact_strains": [-0.0131, -0.0131], "area_A2": 61.01, "weight": 0.559, "values": {"electron_barrier_eV": 0.264, "hole_barrier_eV": 1.814, "work_function_of_slab_underside_eV": 4.202, "vacuum_level_change_on_adding_sheet_eV": 0.293, "rigid_work_of_separation_J_per_m2": 0.342, "spacing_between_outer_planes_A": 3.388}, "largest_force_eV_per_A": 0.007, "structure_from_learned_potential": {"cell_A": [[-1.586, 8.242, 0.0], [-6.345, -5.495, 0.0], [0.0, 0.0, 27.848]], "symbols": ["Mo", "S", "S", "Mo", "S", "S", "Mo", "S", "S", "Mo", "S", "S", "Mo", "S", "S", "Mo", "S", "S", "Mo", "S", "S", "C", "C", "C", "C", "C", "C", "C", "C", "C", "C", "C", "C", "C", "C", "C", "C", "C", "C", "C", "C", "C", "C", "C", "C", "C", "C", "C", "C", "C", "C", "C", "C", "C", "C", "C", "C", "C", "C", "C", "C", "C", "C", "C", "C", "C", "C", "C", "C", "C", "C", "C", "C", "C", "C", "C", "C", "C", "C", "C", "C", "C", "C", "C", "C", "C", "C", "C", "C", "C", "C", "C", "C"], "positions_A": [[-9.216, 1.456, 19.29], [-9.217, 3.287, 20.847], [-9.216, 3.287, 17.73], [-10.802, 4.202, 19.29], [-10.803, 6.034, 20.847], [-10.801, 6.034, 17.735], [-7.631, 4.202, 19.29], [-7.631, 6.034, 20.847], [-7.631, 6.034, 17.734], [-9.216, 6.95, 19.291], [-9.217, 8.783, 20.848], [-9.215, 8.784, 17.735], [-4.458, 4.202, 19.29], [-4.458, 6.035, 20.847], [-4.456, 6.035, 17.734], [-6.044, 6.949, 19.29], [-6.044, 8.781, 20.847], [-6.042, 8.781, 17.734], [-7.63, 9.697, 19.29], [-7.631, 11.53, 20.847], [-7.63, 11.53, 17.734], [0.036, 0.05, 14.336], [-0.757, 4.172, 14.305], [-1.55, 1.883, 14.333], [-2.344, -0.407, 14.334], [-3.137, -2.696, 14.304], [-2.344, 6.003, 14.316], [-3.137, 3.714, 14.304], [-3.93, 1.424, 14.314], [-4.723, -0.865, 14.306], [-5.516, -3.155, 14.314], [-5.516, 3.256, 14.304], [-6.309, 0.966, 14.308], [-6.573, 2.34, 14.317], [-5.78, -1.781, 14.302], [-0.228, 1.424, 14.334], [-1.022, -0.865, 14.335], [-3.401, 5.087, 14.308], [-1.022, 5.545, 14.304], [-1.815, 3.256, 14.312], [-2.608, 0.967, 14.333], [-3.401, -1.323, 14.313], [-4.194, -3.612, 14.305], [-4.194, 2.798, 14.307], [-4.987, 0.508, 14.303], [0.0, 0.0, 10.733], [-0.793, 4.121, 10.733], [-1.586, 1.832, 10.733], [-2.379, -0.458, 10.733], [-3.172, -2.747, 10.733], [-2.379, 5.952, 10.733], [-3.172, 3.663, 10.733], [-3.965, 1.374, 10.733], [-4.758, -0.916, 10.733], [-5.552, -3.205, 10.733], [-5.552, 3.205, 10.733], [-6.345, 0.916, 10.733], [-1.322, 6.868, 10.733], [-0.529, 2.747, 10.733], [-1.322, 0.458, 10.733], [-3.701, 6.41, 10.733], [-4.494, 4.121, 10.733], [-2.115, 4.579, 10.733], [-2.908, 2.289, 10.733], [-3.701, 0.0, 10.733], [-4.494, -2.289, 10.733], [-6.873, 3.663, 10.733], [-5.287, 1.832, 10.733], [-6.08, -0.458, 10.733], [0.0, 0.0, 7.0], [-0.793, 4.121, 7.0], [-1.586, 1.832, 7.0], [-2.379, -0.458, 7.0], [-3.172, -2.747, 7.0], [-2.379, 5.952, 7.0], [-3.172, 3.663, 7.0], [-3.965, 1.374, 7.0], [-4.758, -0.916, 7.0], [-5.552, -3.205, 7.0], [-5.552, 3.205, 7.0], [-6.345, 0.916, 7.0], [-6.609, 2.289, 7.0], [-5.816, -1.832, 7.0], [-0.264, 1.374, 7.0], [-1.057, -0.916, 7.0], [-3.437, 5.037, 7.0], [-1.057, 5.495, 7.0], [-1.85, 3.205, 7.0], [-2.644, 0.916, 7.0], [-3.437, -1.374, 7.0], [-4.23, -3.663, 7.0], [-4.23, 2.747, 7.0], [-5.023, 0.458, 7.0]]}, "structure_after_dft": {"cell_A": [[-1.586, 8.242, 0.0], [-6.345, -5.495, 0.0], [0.0, 0.0, 27.848]], "symbols": ["Mo", "S", "S", "Mo", "S", "S", "Mo", "S", "S", "Mo", "S", "S", "Mo", "S", "S", "Mo", "S", "S", "Mo", "S", "S", "C", "C", "C", "C", "C", "C", "C", "C", "C", "C", "C", "C", "C", "C", "C", "C", "C", "C", "C", "C", "C", "C", "C", "C", "C", "C", "C", "C", "C", "C", "C", "C", "C", "C", "C", "C", "C", "C", "C", "C", "C", "C", "C", "C", "C", "C", "C", "C", "C", "C", "C", "C", "C", "C", "C", "C", "C", "C", "C", "C", "C", "C", "C", "C", "C", "C", "C", "C", "C", "C", "C", "C"], "positions_A": [[-9.214, 1.458, 19.028], [-9.214, 3.288, 20.583], [-9.215, 3.288, 17.471], [-10.8, 4.204, 19.027], [-10.801, 6.036, 20.582], [-10.8, 6.034, 17.471], [-7.629, 4.204, 19.027], [-7.629, 6.036, 20.582], [-7.63, 6.035, 17.471], [-9.215, 6.952, 19.026], [-9.214, 8.783, 20.582], [-9.215, 8.785, 17.471], [-4.456, 4.204, 19.026], [-4.456, 6.035, 20.582], [-4.455, 6.037, 17.471], [-6.042, 6.951, 19.026], [-6.042, 8.782, 20.582], [-6.041, 8.782, 17.472], [-7.628, 9.699, 19.026], [-7.628, 11.53, 20.582], [-7.63, 11.531, 17.471], [0.038, 0.054, 14.103], [-0.756, 4.176, 14.075], [-1.549, 1.886, 14.101], [-2.342, -0.404, 14.103], [-3.135, -2.693, 14.071], [-2.342, 6.006, 14.084], [-3.135, 3.718, 14.069], [-3.928, 1.428, 14.082], [-4.722, -0.861, 14.075], [-5.514, -3.151, 14.082], [-5.514, 3.26, 14.071], [-6.307, 0.97, 14.076], [-6.571, 2.344, 14.084], [-5.779, -1.777, 14.074], [-0.227, 1.428, 14.102], [-1.02, -0.862, 14.104], [-3.4, 5.091, 14.073], [-1.02, 5.549, 14.075], [-1.813, 3.26, 14.082], [-2.607, 0.97, 14.102], [-3.4, -1.32, 14.083], [-4.192, -3.609, 14.073], [-4.193, 2.802, 14.072], [-4.986, 0.512, 14.074], [0.0, 0.0, 10.759], [-0.793, 4.121, 10.759], [-1.586, 1.832, 10.759], [-2.379, -0.458, 10.759], [-3.172, -2.747, 10.759], [-2.379, 5.952, 10.759], [-3.172, 3.663, 10.759], [-3.965, 1.374, 10.759], [-4.758, -0.916, 10.759], [-5.552, -3.205, 10.759], [-5.552, 3.205, 10.759], [-6.345, 0.916, 10.759], [-1.322, 6.868, 10.759], [-0.529, 2.747, 10.759], [-1.322, 0.458, 10.759], [-3.701, 6.41, 10.759], [-4.494, 4.121, 10.759], [-2.115, 4.579, 10.759], [-2.908, 2.289, 10.759], [-3.701, 0.0, 10.759], [-4.494, -2.289, 10.759], [-6.873, 3.663, 10.759], [-5.287, 1.832, 10.759], [-6.08, -0.458, 10.759], [0.0, 0.0, 7.438], [-0.793, 4.121, 7.438], [-1.586, 1.832, 7.438], [-2.379, -0.458, 7.438], [-3.172, -2.747, 7.438], [-2.379, 5.952, 7.438], [-3.172, 3.663, 7.438], [-3.965, 1.374, 7.438], [-4.758, -0.916, 7.438], [-5.552, -3.205, 7.438], [-5.552, 3.205, 7.438], [-6.345, 0.916, 7.438], [-6.609, 2.289, 7.438], [-5.816, -1.832, 7.438], [-0.264, 1.374, 7.438], [-1.057, -0.916, 7.438], [-3.437, 5.037, 7.438], [-1.057, 5.495, 7.438], [-1.85, 3.205, 7.438], [-2.644, 0.916, 7.438], [-3.437, -1.374, 7.438], [-4.23, -3.663, 7.438], [-4.23, 2.747, 7.438], [-5.023, 0.458, 7.438]]}}, {"contact_thickness": "3 layers", "contact_strains": [0.0166, 0.0166], "area_A2": 113.3, "weight": 0.441, "values": {"electron_barrier_eV": 0.474, "hole_barrier_eV": 1.604, "work_function_of_slab_underside_eV": 4.461, "vacuum_level_change_on_adding_sheet_eV": 0.244, "rigid_work_of_separation_J_per_m2": 0.331, "spacing_between_outer_planes_A": 3.396}, "largest_force_eV_per_A": 0.003, "structure_from_learned_potential": {"cell_A": [[-3.172, 10.989, 0.0], [-7.931, -8.242, 0.0], [0.0, 0.0, 27.895]], "symbols": ["Mo", "S", "S", "Mo", "S", "S", "Mo", "S", "S", "Mo", "S", "S", "Mo", "S", "S", "Mo", "S", "S", "Mo", "S", "S", "Mo", "S", "S", "Mo", "S", "S", "Mo", "S", "S", "Mo", "S", "S", "Mo", "S", "S", "Mo", "S", "S", "C", "C", "C", "C", "C", "C", "C", "C", "C", "C", "C", "C", "C", "C", "C", "C", "C", "C", "C", "C", "C", "C", "C", "C", "C", "C", "C", "C", "C", "C", "C", "C", "C", "C", "C", "C", "C", "C", "C", "C", "C", "C", "C", "C", "C", "C", "C", "C", "C", "C", "C", "C", "C", "C", "C", "C", "C", "C", "C", "C", "C", "C", "C", "C", "C", "C", "C", "C", "C", "C", "C", "C", "C", "C", "C", "C", "C", "C", "C", "C", "C", "C", "C", "C", "C", "C", "C", "C", "C", "C", "C", "C", "C", "C", "C", "C", "C", "C", "C", "C", "C", "C", "C", "C", "C", "C", "C", "C", "C", "C", "C", "C", "C", "C", "C", "C", "C", "C", "C", "C", "C", "C", "C", "C", "C", "C"], "positions_A": [[-13.516, -3.358, 19.337], [-13.516, -1.525, 20.894], [-13.515, -1.525, 17.783], [-15.102, -0.61, 19.338], [-15.102, 1.222, 20.894], [-15.103, 1.222, 17.782], [-16.689, 2.137, 19.337], [-16.689, 3.969, 20.894], [-16.69, 3.968, 17.781], [-11.929, -0.61, 19.337], [-11.93, 1.222, 20.894], [-11.927, 1.223, 17.781], [-13.516, 2.137, 19.336], [-13.517, 3.969, 20.894], [-13.515, 3.969, 17.782], [-15.103, 4.884, 19.337], [-15.103, 6.716, 20.894], [-15.102, 6.716, 17.782], [-10.343, 2.137, 19.336], [-10.344, 3.97, 20.894], [-10.341, 3.969, 17.781], [-11.93, 4.884, 19.336], [-11.931, 6.717, 20.894], [-11.929, 6.718, 17.783], [-13.516, 7.632, 19.336], [-13.517, 9.464, 20.894], [-13.515, 9.466, 17.781], [-7.172, 2.136, 19.337], [-7.172, 3.969, 20.895], [-7.171, 3.968, 17.782], [-8.757, 4.884, 19.337], [-8.758, 6.717, 20.894], [-8.757, 6.717, 17.783], [-10.344, 7.632, 19.337], [-10.345, 9.464, 20.894], [-10.345, 9.466, 17.781], [-11.93, 10.38, 19.337], [-11.931, 12.211, 20.895], [-11.928, 12.212, 17.78], [0.05, 0.011, 14.334], [-1.082, 2.234, 14.317], [-2.442, 0.141, 14.319], [-3.801, -1.952, 14.319], [-5.161, -4.045, 14.32], [-6.521, -6.138, 14.326], [-2.215, 4.458, 14.32], [-3.575, 2.365, 14.321], [-4.934, 0.272, 14.336], [-6.294, -1.822, 14.337], [-7.654, -3.914, 14.323], [-3.348, 6.682, 14.328], [-4.708, 4.589, 14.321], [-6.067, 2.496, 14.344], [-7.427, 0.402, 14.362], [-8.787, -1.691, 14.344], [-4.481, 8.906, 14.325], [-5.841, 6.813, 14.316], [-7.2, 4.72, 14.329], [-8.56, 2.627, 14.354], [-9.92, 0.534, 14.354], [-9.844, 1.973, 14.351], [-7.805, -6.792, 14.324], [-1.234, -0.644, 14.324], [-2.593, -2.737, 14.32], [-7.125, 6.159, 14.322], [-8.484, 4.066, 14.338], [-1.007, 3.673, 14.316], [-2.366, 1.58, 14.315], [-3.726, -0.513, 14.323], [-5.085, -2.606, 14.326], [-6.445, -4.699, 14.321], [-2.14, 5.897, 14.33], [-3.499, 3.804, 14.316], [-4.858, 1.711, 14.334], [-6.218, -0.382, 14.348], [-7.578, -2.476, 14.335], [-3.273, 8.121, 14.337], [-4.632, 6.028, 14.321], [-5.992, 3.935, 14.331], [-7.351, 1.842, 14.359], [-8.711, -0.252, 14.359], [0.0, 0.0, 10.698], [-1.133, 2.224, 10.698], [-2.492, 0.131, 10.698], [-3.852, -1.962, 10.698], [-5.212, -4.056, 10.698], [-6.571, -6.149, 10.698], [-2.266, 4.448, 10.698], [-3.626, 2.355, 10.698], [-4.985, 0.262, 10.698], [-6.345, -1.832, 10.698], [-7.704, -3.925, 10.698], [-3.399, 6.672, 10.698], [-4.758, 4.579, 10.698], [-6.118, 2.486, 10.698], [-7.478, 0.392, 10.698], [-8.837, -1.701, 10.698], [-4.532, 8.896, 10.698], [-5.891, 6.803, 10.698], [-7.251, 4.71, 10.698], [-8.61, 2.616, 10.698], [-9.97, 0.523, 10.698], [-3.248, 9.55, 10.698], [-1.208, 0.785, 10.698], [-2.568, -1.308, 10.698], [-3.928, -3.401, 10.698], [-8.46, 5.495, 10.698], [-9.819, 3.401, 10.698], [-2.342, 3.009, 10.698], [-3.701, 0.916, 10.698], [-5.061, -1.177, 10.698], [-6.42, -3.271, 10.698], [-7.78, -5.364, 10.698], [-3.474, 5.233, 10.698], [-4.834, 3.14, 10.698], [-6.194, 1.047, 10.698], [-7.553, -1.047, 10.698], [-8.913, -3.14, 10.698], [-4.607, 7.457, 10.698], [-5.967, 5.364, 10.698], [-7.326, 3.271, 10.698], [-8.686, 1.177, 10.698], [-2.115, 7.326, 10.698], [0.0, 0.0, 7.0], [-1.133, 2.224, 7.0], [-2.492, 0.131, 7.0], [-3.852, -1.962, 7.0], [-5.212, -4.056, 7.0], [-6.571, -6.149, 7.0], [-2.266, 4.448, 7.0], [-3.626, 2.355, 7.0], [-4.985, 0.262, 7.0], [-6.345, -1.832, 7.0], [-7.704, -3.925, 7.0], [-3.399, 6.672, 7.0], [-4.758, 4.579, 7.0], [-6.118, 2.486, 7.0], [-7.478, 0.392, 7.0], [-8.837, -1.701, 7.0], [-4.532, 8.896, 7.0], [-5.891, 6.803, 7.0], [-7.251, 4.71, 7.0], [-8.61, 2.616, 7.0], [-9.97, 0.523, 7.0], [-9.894, 1.962, 7.0], [-7.855, -6.803, 7.0], [-1.284, -0.654, 7.0], [-2.644, -2.747, 7.0], [-7.175, 6.149, 7.0], [-8.535, 4.056, 7.0], [-1.057, 3.663, 7.0], [-2.417, 1.57, 7.0], [-3.776, -0.523, 7.0], [-5.136, -2.616, 7.0], [-6.496, -4.71, 7.0], [-2.19, 5.887, 7.0], [-3.55, 3.794, 7.0], [-4.91, 1.701, 7.0], [-6.269, -0.392, 7.0], [-7.629, -2.486, 7.0], [-3.323, 8.111, 7.0], [-4.683, 6.018, 7.0], [-6.042, 3.925, 7.0], [-7.402, 1.832, 7.0], [-8.762, -0.262, 7.0]]}, "structure_after_dft": {"cell_A": [[-3.172, 10.989, 0.0], [-7.931, -8.242, 0.0], [0.0, 0.0, 27.895]], "symbols": ["Mo", "S", "S", "Mo", "S", "S", "Mo", "S", "S", "Mo", "S", "S", "Mo", "S", "S", "Mo", "S", "S", "Mo", "S", "S", "Mo", "S", "S", "Mo", "S", "S", "Mo", "S", "S", "Mo", "S", "S", "Mo", "S", "S", "Mo", "S", "S", "C", "C", "C", "C", "C", "C", "C", "C", "C", "C", "C", "C", "C", "C", "C", "C", "C", "C", "C", "C", "C", "C", "C", "C", "C", "C", "C", "C", "C", "C", "C", "C", "C", "C", "C", "C", "C", "C", "C", "C", "C", "C", "C", "C", "C", "C", "C", "C", "C", "C", "C", "C", "C", "C", "C", "C", "C", "C", "C", "C", "C", "C", "C", "C", "C", "C", "C", "C", "C", "C", "C", "C", "C", "C", "C", "C", "C", "C", "C", "C", "C", "C", "C", "C", "C", "C", "C", "C", "C", "C", "C", "C", "C", "C", "C", "C", "C", "C", "C", "C", "C", "C", "C", "C", "C", "C", "C", "C", "C", "C", "C", "C", "C", "C", "C", "C", "C", "C", "C", "C", "C", "C", "C", "C", "C", "C"], "positions_A": [[-13.514, -3.356, 19.069], [-13.514, -1.524, 20.624], [-13.513, -1.524, 17.513], [-15.1, -0.608, 19.068], [-15.1, 1.223, 20.624], [-15.102, 1.225, 17.513], [-16.687, 2.14, 19.07], [-16.686, 3.971, 20.626], [-16.689, 3.97, 17.514], [-11.927, -0.608, 19.069], [-11.928, 1.224, 20.625], [-11.925, 1.224, 17.514], [-13.514, 2.139, 19.068], [-13.514, 3.971, 20.624], [-13.514, 3.97, 17.512], [-15.101, 4.886, 19.068], [-15.1, 6.718, 20.624], [-15.101, 6.718, 17.513], [-10.341, 2.139, 19.071], [-10.342, 3.972, 20.625], [-10.34, 3.969, 17.513], [-11.928, 4.887, 19.068], [-11.928, 6.718, 20.624], [-11.928, 6.719, 17.512], [-13.514, 7.634, 19.068], [-13.515, 9.465, 20.626], [-13.512, 9.468, 17.514], [-7.17, 2.139, 19.072], [-7.169, 3.972, 20.626], [-7.17, 3.968, 17.514], [-8.755, 4.886, 19.069], [-8.756, 6.719, 20.624], [-8.756, 6.718, 17.513], [-10.342, 7.635, 19.069], [-10.342, 9.465, 20.626], [-10.344, 9.468, 17.514], [-11.928, 10.382, 19.072], [-11.928, 12.213, 20.628], [-11.927, 12.212, 17.515], [0.042, 0.008, 14.124], [-1.09, 2.232, 14.106], [-2.45, 0.138, 14.107], [-3.809, -1.955, 14.102], [-5.168, -4.048, 14.101], [-6.528, -6.14, 14.114], [-2.223, 4.455, 14.108], [-3.582, 2.363, 14.109], [-4.941, 0.269, 14.122], [-6.301, -1.824, 14.12], [-7.661, -3.917, 14.109], [-3.356, 6.679, 14.115], [-4.716, 4.587, 14.107], [-6.074, 2.494, 14.131], [-7.434, 0.4, 14.148], [-8.794, -1.694, 14.131], [-4.489, 8.903, 14.112], [-5.849, 6.81, 14.099], [-7.208, 4.718, 14.114], [-8.568, 2.625, 14.142], [-9.928, 0.531, 14.142], [-9.852, 1.97, 14.141], [-7.812, -6.795, 14.114], [-1.242, -0.646, 14.114], [-2.601, -2.74, 14.102], [-7.132, 6.157, 14.102], [-8.492, 4.064, 14.125], [-1.014, 3.671, 14.106], [-2.374, 1.578, 14.105], [-3.733, -0.516, 14.109], [-5.093, -2.609, 14.106], [-6.453, -4.702, 14.106], [-2.148, 5.894, 14.119], [-3.507, 3.802, 14.106], [-4.866, 1.708, 14.122], [-6.226, -0.385, 14.134], [-7.585, -2.478, 14.121], [-3.281, 8.118, 14.125], [-4.64, 6.026, 14.105], [-5.999, 3.933, 14.118], [-7.359, 1.84, 14.146], [-8.719, -0.254, 14.146], [0.0, 0.0, 10.767], [-1.133, 2.224, 10.767], [-2.492, 0.131, 10.767], [-3.852, -1.962, 10.767], [-5.212, -4.056, 10.767], [-6.571, -6.149, 10.767], [-2.266, 4.448, 10.767], [-3.626, 2.355, 10.767], [-4.985, 0.262, 10.767], [-6.345, -1.832, 10.767], [-7.704, -3.925, 10.767], [-3.399, 6.672, 10.767], [-4.758, 4.579, 10.767], [-6.118, 2.486, 10.767], [-7.478, 0.392, 10.767], [-8.837, -1.701, 10.767], [-4.532, 8.896, 10.767], [-5.891, 6.803, 10.767], [-7.251, 4.71, 10.767], [-8.61, 2.616, 10.767], [-9.97, 0.523, 10.767], [-3.248, 9.55, 10.767], [-1.208, 0.785, 10.767], [-2.568, -1.308, 10.767], [-3.928, -3.401, 10.767], [-8.46, 5.495, 10.767], [-9.819, 3.401, 10.767], [-2.342, 3.009, 10.767], [-3.701, 0.916, 10.767], [-5.061, -1.177, 10.767], [-6.42, -3.271, 10.767], [-7.78, -5.364, 10.767], [-3.474, 5.233, 10.767], [-4.834, 3.14, 10.767], [-6.194, 1.047, 10.767], [-7.553, -1.047, 10.767], [-8.913, -3.14, 10.767], [-4.607, 7.457, 10.767], [-5.967, 5.364, 10.767], [-7.326, 3.271, 10.767], [-8.686, 1.177, 10.767], [-2.115, 7.326, 10.767], [0.0, 0.0, 7.391], [-1.133, 2.224, 7.391], [-2.492, 0.131, 7.391], [-3.852, -1.962, 7.391], [-5.212, -4.056, 7.391], [-6.571, -6.149, 7.391], [-2.266, 4.448, 7.391], [-3.626, 2.355, 7.391], [-4.985, 0.262, 7.391], [-6.345, -1.832, 7.391], [-7.704, -3.925, 7.391], [-3.399, 6.672, 7.391], [-4.758, 4.579, 7.391], [-6.118, 2.486, 7.391], [-7.478, 0.392, 7.391], [-8.837, -1.701, 7.391], [-4.532, 8.896, 7.391], [-5.891, 6.803, 7.391], [-7.251, 4.71, 7.391], [-8.61, 2.616, 7.391], [-9.97, 0.523, 7.391], [-9.894, 1.962, 7.391], [-7.855, -6.803, 7.391], [-1.284, -0.654, 7.391], [-2.644, -2.747, 7.391], [-7.175, 6.149, 7.391], [-8.535, 4.056, 7.391], [-1.057, 3.663, 7.391], [-2.417, 1.57, 7.391], [-3.776, -0.523, 7.391], [-5.136, -2.616, 7.391], [-6.496, -4.71, 7.391], [-2.19, 5.887, 7.391], [-3.55, 3.794, 7.391], [-4.91, 1.701, 7.391], [-6.269, -0.392, 7.391], [-7.629, -2.486, 7.391], [-3.323, 8.111, 7.391], [-4.683, 6.018, 7.391], [-6.042, 3.925, 7.391], [-7.402, 1.832, 7.391], [-8.762, -0.262, 7.391]]}}], "run_times": ["starting structure from the learned potential PET-MAD, 2 runs (93 to 165 atoms): 48 to 135 s each on 16 vCPUs (Intel Xeon).", "r²SCAN+rVV10 relaxation in our DFT code (93 atoms): 286 s on 16 vCPUs (AMD EPYC).", "r²SCAN+rVV10 single point in our DFT code, 2 runs (93 to 165 atoms): 84 to 247 s each on 60 vCPUs (AMD EPYC).", "r²SCAN+rVV10 single points on the whole and its two parts in our DFT code (93 atoms): 35 s on 16 vCPUs (AMD EPYC).", "r²SCAN+rVV10 relaxation in our DFT code (165 atoms): 673 s on 60 vCPUs (AMD EPYC).", "r²SCAN+rVV10 single points on the whole and its two parts in our DFT code (165 atoms): 80 s on 60 vCPUs (AMD EPYC)."]}